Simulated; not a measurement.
{"formula": "SrIrO3", "space_group": "P6_3/mmc", "property": "magnetic ground state among collinear orders", "method": {"name": "r²SCAN", "program": "dft", "known_error": "On oxides and halides that come out as metals without a U in our tests, it told rightly whether a magnet has a net moment or is an antiferromagnet in 25 of 44, and gave moments to 32 of 38 that have no magnetic order. Its competing phases and elements may have used any of our builds. Put on one zero, their energies agreed within 0.13 meV per atom in nine of ten, but about one magnetic run in fifty ended in another state."}, "notes": ["The values leave out spin–orbit coupling."], "values": {"magnetic_order": "none", "kind_of_order_is_decided_in_this_method": true, "net_moment_μB_per_formula_unit": 0.0}, "structure": {"cell": {"a": 5.532, "c": 5.058}, "sites": [["Sr", "2c", "1/3", "2/3", 0.25], ["Ir", "2a", 0, 0, 0], ["O", "6h", 0.8357, 0.6714, 0.25]], "relaxed_in": "r²SCAN", "starting_structure": "a calculated one from the Alexandria database"}, "ground_state": {"method": "r²SCAN", "program": "dft", "energy_above_hull_meV_per_atom": 109}, "notes_on_the_results": {"notes": ["The crystal lies 109 meV per atom above another structure of this formula, one built by analogy with a form of CaIrO₃, in space group Cmcm.", "Another structure of this formula, one from the Materials Project in space group C2/c, lies 73 meV per atom below the crystal.", "No lower state came from starting with parallel or opposed spins."]}}